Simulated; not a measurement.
{"formula": "Cs3W2Cl9", "space_group": "P6_3/mmc", "property": "magnetic ground state among collinear orders", "method": {"name": "r²SCAN+U+rVV10 (U = 3 eV on W)", "program": "dft", "known_error": "On oxides and halides with a U in our tests, it told rightly whether a magnet has a net moment or is an antiferromagnet in 158 of 184, missed measured ordered moments by 0.3 μB on average, and gave an order to 10 of 11 that really have none. Its competing phases and elements may have used one too. Put on one zero, their energies agreed within 0.13 meV per atom in nine of ten, but about one magnetic run in fifty ended in another state."}, "notes": ["The moments are spins alone, and a site's is that within a sphere whose radius is about 0.4 of its atom's shortest bond. That holds only a third to three quarters of a 4d or 5d ion's spin.", "The values with spin–orbit coupling rest on a further run, with no atom moved and the spins started along c. All the others leave it out.", "The magnetic orders were compared without spin–orbit coupling, which is strong on W, and can change which is lowest."], "caution": "Some of these results are doubtful; see the notes after them.", "structure": {"cell": {"a": 7.236, "c": 17.91}, "sites": [["Cs", "2b", 0, 0, 0.25], ["Cs", "4f", "1/3", "2/3", 0.0742], ["W", "4f", "1/3", "2/3", 0.6653], ["Cl", "6h", 0.5043, 0.0086, 0.25], ["Cl", "12k", 0.1733, 0.3466, 0.5906]], "relaxed_in": "r²SCAN+U+rVV10 (U = 3 eV on W)", "starting_structure": "a measured one from the Crystallography Open Database"}, "values": {"magnetic_order": "antiferromagnetic", "kind_of_order_is_decided_in_this_method": true, "net_moment_μB_per_formula_unit": 0.0, "site_moments_μB": {"W": [1.78, -1.78]}, "with_spin_orbit": {"sizes_of_spin_moments_μB": {"W": 1.75}}, "without_it_on_the_same_k_points": {"sizes_of_spin_moments_μB": {"W": 1.78}}, "list_of_orders_from_another_structure_or_filling": [{"order": "the ground state's order (spins opposed in all of the W–W pairs at 3.03 Å and 2/3 at 7.24 Å)", "energy_meV_per_magnetic_atom": -513}, {"order": "spins opposed in all of the W–W pairs at 3.03 Å and 5/9 at 7.24 Å", "energy_meV_per_magnetic_atom": -513}, {"order": "spins opposed in all of the W–W pairs at 3.03 Å and 1/3 at 7.24 Å", "energy_meV_per_magnetic_atom": -512}, {"order": "spins opposed in all of the W–W pairs at 3.03 Å and none at 7.24 Å", "energy_meV_per_magnetic_atom": -511}, {"order": "parallel spins (1.2 μB on W)", "energy_meV_per_magnetic_atom": 0}]}, "ground_state": {"method": "r²SCAN+U+rVV10", "program": "dft", "energy_above_hull_meV_per_atom": 0}, "notes_on_the_results": {"notes": ["By their coarse meshes of k-points, the list's energies can be several meV off.", "The runs in the list of orders had another structure, spin state or filling of the orbitals than the ground state, so their energies don't measure the coupling of its spins.", "The lowest calculated mixture of competing phases rests on the fitted energy of W, with which that metal's compounds are usually off by 0.1 eV for each of its atoms, and seldom by over 0.3. Alloys and other metal-rich compounds of W are left out in r²SCAN+U+rVV10, and one of them might lower the mixture.", "Spins are opposed in all of the W–W pairs at 3.03 Å. The spins form alternating (102) layers, 1.7 Å apart.", "This is the lowest state found from 18 collinear starts. The list's distances and energies, per W, are from rougher runs with fewer k-points, on one structure close to the final one. With the two compared states relaxed and with the full k-points, this state lies 111 meV per W below parallel spins. The list leaves out further states, from −0.8 up.", "Parallel spins gain 244 meV per W when they are relaxed from the opposed order's symmetrised structure and larger moments. That shifts atoms by up to 0.22 Å, and the gain includes any tilts or other moves that come with it. The comparison of the orders is with that state.", "The ground state's band edges weren't searched for again with spin–orbit coupling, so its gap with that may be too wide.", "The gap in r²SCAN+U+rVV10 may be too narrow, but a U on Mo or W can also open a gap in a crystal that is really a metal.", "A U works against bonds between atoms of Mo or W, and favours moments in their place: in our tests with r²SCAN, it removed the pairs of MoO₂'s measured structure, and took the real La₂Mo₂O₇ from 9 to 67 meV per atom above the hull. Here such atoms have moments and lie near enough to bond, so those moments, the structure and any gap may be false, and the crystal may seem more stable than it is."]}}